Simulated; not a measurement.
{"material": "ZnO with Be on 8.33% of the cation sites, as a (0001) film at -1% biaxial strain", "wanted": "its permittivity, stiffness and piezoelectric constants", "series": ["ZnO with 4 Be on cation sites, in a cell of 48 formula units, as a film: the strain changes", "ZnO with 4 X on cation sites, in a cell of 48 formula units, as a film at -1% strain: the element X changes", "ZnO with n Be on cation sites, in a cell of 48 formula units, as a film at -1% strain: the number n changes"], "method": "Plane-wave PAW DFT in our DFT code, at 0 K, in a neutral periodic cell of 48 formula units, Zn44Be4O48, with a smooth cutoff centred at 570 eV (510 in HSE06). Structures were searched with the learned potential PET-MAD, and relaxed on the forces of r²SCAN+rVV10. The cations are in one fixed quasi-random arrangement. The film is a bulk cell with no surfaces, whose plane is held at this strain from the same composition's stress-free wurtzite phase (positive is tensile). Its height is free. Values in r²SCAN, PBEsol and LDA are each relaxed again in that functional, on its own lattice. Gaps are between the last filled and the first empty level on four k-points that include Γ, after a search for lower electronic states, and HSE06's are on the r²SCAN+rVV10 structures. Optical permittivities and Born charges are by perturbation theory, on k-points that our DFT code refines. The ions' harmonic response, the stiffness and the Berry phases are by finite differences on a shifted 2×2×2 k-mesh.", "definitions": "Permittivities are relative and at fixed strain, stiffnesses are at fixed field, and piezoelectric constants are the proper ones. All are those of one domain, with no part from moving walls, hopping defects or a change of phase. Axis 3 is c, from a cation to the anion that it bonds along c, and the tensors are averaged about it. d33f = e33/C33 and e31f = e31 − e33·C13/C33 are a clamped film's, kt² = e33²/(e33² + ε₀·ε33·C33), and the sound speed is the longitudinal one at open circuit. Stiffnesses are the slopes of the stress in the strained state, and C13 is that of σ3. The effective polar frequency is that at which one vibration with all the Born charges' strength would give the ions' part of the permittivity. The shifts are means along axis 3, for a field or a strain along it, and linearity is tested only there. Coordinations are Hoppe's effective ones.", "known_errors": ["Mean errors of r²SCAN+rVV10 against measurements at room temperature, with marks that were set beforehand: undoped wurtzites' stiffness, 5% on 15 values (mark 10%); undoped wurtzites' piezoelectric constants, 17% on 6 values (mark 20%); undoped wurtzites' static permittivity, 8% on 5 values (mark 15%); d33 in wurtzite alloys other than AlScN, 57% on 4 values (mark 30%), which misses; their gain in d33, 37% on 6 changes with doping (mark 50%); wurtzites' optical permittivity, 12% on 11 values (mark 10%) and 37% on 5 changes with doping (mark 50%), which misses.", "For ZnO and its alloys alone, the sizes were off by these amounts: static permittivity +12 to +18% (2 values); constants e +9 to +43% (3 values); constants d +71 to +122% (2 values); stiffness −19 to +14% (5 values); optical permittivity +13 to +20% (7 values).", "Most alloys' measured values are films' or resonators', and laboratories differ by up to about half, so that error may not all be the method's. Strained films, GaN's piezoelectric constants and hosts other than AlN, GaN and ZnO weren't checked against measurements.", "Against denser k-meshes, in three alloys, the semilocal permittivities, stiffnesses and e33 moved by 0.2% at most, and the shears' e by under 2%.", "In 8 polar cells VASP, along our DFT code's patterns of shifts, differed on average by 12.6% in the ions' part of ε33, 1.2% in e33 and 0.3% in C33.", "In 12 nitride alloys, the standard deviation between two or three quasi-random arrangements was 0 to 8% in e33, 1 to 12% in d33f and 0 to 5% in ε33."], "phases": {"wurtzite": {"static_permittivity_33": {"r²SCAN+rVV10": 9.22, "r²SCAN": 9.37, "PBEsol": 10.3, "LDA": 9.61}, "static_permittivity_11": {"r²SCAN+rVV10": 8.46, "r²SCAN": 8.53, "PBEsol": 9.45, "LDA": 8.89}, "optical_permittivity_33": {"r²SCAN+rVV10": 4.28, "r²SCAN": 4.24, "PBEsol": 4.95, "LDA": 4.78}, "optical_permittivity_11": {"r²SCAN+rVV10": 4.16, "r²SCAN": 4.12, "PBEsol": 4.82, "LDA": 4.65}, "e33_C_per_m2": {"r²SCAN+rVV10": 1.16, "r²SCAN": 1.09, "PBEsol": 1.08, "LDA": 1.16}, "e31_C_per_m2": {"r²SCAN+rVV10": -0.73, "r²SCAN": -0.7, "PBEsol": -0.71, "LDA": -0.75}, "e15_C_per_m2": {"r²SCAN+rVV10": -0.56, "r²SCAN": -0.52, "PBEsol": -0.52, "LDA": -0.56}, "d33f_pm_per_V": {"r²SCAN+rVV10": 4.54, "r²SCAN": 4.34, "PBEsol": 4.4, "LDA": 4.28}, "e31f_C_per_m2": {"r²SCAN+rVV10": -1.28, "r²SCAN": -1.21, "PBEsol": -1.21, "LDA": -1.29}, "thickness_coupling_kt2_percent": {"r²SCAN+rVV10": 6.0, "r²SCAN": 5.4, "PBEsol": 5.0, "LDA": 5.5}, "C33_GPa": {"r²SCAN+rVV10": 255, "r²SCAN": 252, "PBEsol": 246, "LDA": 270}, "C11_GPa": {"r²SCAN+rVV10": 224, "r²SCAN": 223, "PBEsol": 215, "LDA": 233}, "C12_GPa": {"r²SCAN+rVV10": 138, "r²SCAN": 133, "PBEsol": 129, "LDA": 143}, "C13_GPa": {"r²SCAN+rVV10": 122, "r²SCAN": 117, "PBEsol": 114, "LDA": 128}, "C44_GPa": {"r²SCAN+rVV10": 39, "r²SCAN": 40, "PBEsol": 38, "LDA": 40}, "sound_speed_along_c_km_per_s": {"r²SCAN+rVV10": 6.87, "r²SCAN": 6.84, "PBEsol": 6.73, "LDA": 6.95}, "gap_eV": {"r²SCAN+rVV10": 1.46, "r²SCAN": 1.5, "PBEsol": 0.96, "LDA": 1.06, "HSE06": 2.8}, "lattice_constants_A": {"r²SCAN+rVV10": [3.146, 5.174], "r²SCAN": [3.156, 5.186], "PBEsol": [3.15, 5.189], "LDA": [3.11, 5.131]}, "what_explains_them_in_r²SCAN+rVV10": {"c_over_a": 1.644, "mean_u": 0.3745, "least_and_most_buckling_of_a_column_A": [0.61, 0.78], "volume_per_cation_site_A3": 22.18, "density_g_per_cm3": 5.741, "by_element": {"Zn": {"coordination": 4.0, "bond_A": 1.958, "bader_charge_e": 1.29, "born_charge_11_33_e": [2.05, 2.13], "shift_against_O_pm_per_MV_per_cm": 0.29, "shift_against_O_pm_per_percent_of_strain": 1.3}, "Be": {"coordination": 4.0, "bond_A": 1.681, "bader_charge_e": 1.76, "born_charge_11_33_e": [1.95, 2.0], "shift_against_O_pm_per_MV_per_cm": 0.22, "shift_against_O_pm_per_percent_of_strain": 0.09}, "O": {"coordination": 3.8, "bond_A": 1.914, "bader_charge_e": -1.33, "born_charge_11_33_e": [-2.05, -2.12]}}, "mean_stress_in_the_plane_GPa": -2.4, "effective_polar_frequency_11_33_per_cm": [429, 414], "ions'_part_of_the_permittivity_33": {"linear": 4.94, "between fields of ±1 MV/cm": 4.94}, "with_the_ions_clamped": {"e33_C_per_m2": -0.7, "C33_GPa": 343}, "ions'_part_of_e33_C_per_m2": {"linear": 1.86, "between strains of ±0.5%": 1.86}}}}, "changes": {"from": "ZnO with Be on 8.33% of the cation sites, as a (0001) film at 0% biaxial strain", "the wurtzite phase's static permittivity along c": {"r²SCAN+rVV10": -0.22, "r²SCAN": -0.21, "PBEsol": -0.22, "LDA": -0.2, "methods_agree_on_the_sign": "yes"}, "the wurtzite phase's e33, in C/m²": {"r²SCAN+rVV10": -0.12, "r²SCAN": -0.13, "PBEsol": -0.12, "LDA": -0.11, "methods_agree_on_the_sign": "yes"}, "the wurtzite phase's d33 with its plane clamped, in pm/V": {"r²SCAN+rVV10": -0.94, "r²SCAN": -0.91, "PBEsol": -0.89, "LDA": -0.81, "methods_agree_on_the_sign": "yes"}, "the wurtzite phase's thickness coupling kt², in %": {"r²SCAN+rVV10": -1.8, "r²SCAN": -1.6, "PBEsol": -1.4, "LDA": -1.4, "methods_agree_on_the_sign": "yes"}, "the wurtzite phase's C33, in GPa": {"r²SCAN+rVV10": 20, "r²SCAN": 20, "PBEsol": 19, "LDA": 20, "methods_agree_on_the_sign": "yes"}}, "r²SCAN+rVV10_structure_of_the_wurtzite_phase": {"cell_A": [[9.439, 0.0, 0.0], [0.0, 10.9, 0.0], [0.0, 0.0, 10.347]], "fractional_positions": {"Zn": "0.0009 0.9966 0.0008; 0.1690 0.2511 0.0021; 0.9981 0.1663 0.2480; 0.1729 0.4179 0.2591; 0.0063 0.9989 0.5001; 0.1750 0.2475 0.4978; 0.9999 0.1656 0.7520; 0.1766 0.4182 0.7409; 0.0015 0.4987 0.0008; 0.1706 0.7509 0.0017; 0.9959 0.6687 0.2486; 0.1715 0.9185 0.2598; 0.0091 0.5014 0.5001; 0.1769 0.7489 0.5006; 0.9992 0.6687 0.7532; 0.1747 0.9174 0.7430; 0.3344 0.0012 0.9994; 0.4974 0.2597 0.9922; 0.3397 0.1641 0.2557; 0.5003 0.4246 0.2549; 0.4921 0.2539 0.5047; 0.3378 0.1669 0.7430; 0.3362 0.4981 0.9911; 0.5003 0.7495 0.0092; 0.3385 0.6610 0.2574; 0.5001 0.9116 0.2573; 0.4973 0.7470 0.4920; 0.3396 0.6552 0.7438; 0.4955 0.9154 0.7444; 0.6636 0.0006 0.9996; 0.8327 0.2522 0.0007; 0.6638 0.1695 0.2494; 0.8278 0.4263 0.2511; 0.6580 0.0022 0.5000; 0.8339 0.2526 0.4999; 0.6618 0.1739 0.7496; 0.8261 0.4203 0.7492; 0.6566 0.5004 0.0008; 0.8278 0.7470 0.0082; 0.8283 0.9106 0.2516; 0.6560 0.5030 0.4989; 0.8278 0.7465 0.4944; 0.6616 0.6596 0.7496; 0.8295 0.9138 0.7497", "Be": "0.3356 0.9990 0.5007; 0.4985 0.4178 0.7390; 0.3391 0.4953 0.5035; 0.6642 0.6660 0.2505", "O": "0.9993 0.9943 0.1915; 0.1709 0.2495 0.1923; 0.0024 0.1684 0.4368; 0.1918 0.4236 0.4505; 0.9995 0.9969 0.6886; 0.1664 0.2483 0.6856; 0.0001 0.1660 0.9415; 0.1665 0.4161 0.9305; 0.0043 0.4988 0.1907; 0.1716 0.7501 0.1930; 0.0044 0.6710 0.4374; 0.1906 0.9241 0.4493; 0.0000 0.5000 0.6891; 0.1712 0.7458 0.6892; 0.9989 0.6690 0.9429; 0.1688 0.9170 0.9324; 0.3373 0.9979 0.1863; 0.4989 0.2584 0.1834; 0.3374 0.1440 0.4455; 0.4780 0.4238 0.4423; 0.3364 0.0031 0.6625; 0.4989 0.2723 0.6934; 0.3342 0.1669 0.9321; 0.4987 0.4207 0.9047; 0.3336 0.4997 0.1784; 0.5181 0.7395 0.2002; 0.3346 0.6401 0.4480; 0.4783 0.9228 0.4465; 0.3547 0.4882 0.6699; 0.5011 0.7487 0.6798; 0.3362 0.6675 0.9336; 0.4986 0.9137 0.9339; 0.6635 0.0003 0.1896; 0.8316 0.2564 0.1899; 0.6614 0.1722 0.4385; 0.8323 0.4234 0.4409; 0.6641 0.0047 0.6888; 0.8339 0.2516 0.6881; 0.6645 0.1686 0.9386; 0.8285 0.4206 0.9393; 0.6625 0.5219 0.1928; 0.8101 0.7376 0.1983; 0.6632 0.6659 0.4130; 0.8311 0.9191 0.4406; 0.6443 0.4893 0.6885; 0.8282 0.7450 0.6836; 0.6637 0.6668 0.9359; 0.8315 0.9137 0.9398"}}, "run_times": ["one phase's search with PET-MAD, and its r²SCAN+rVV10 relaxations in our DFT code, 2 runs (96 atoms): 80 to 109 s each on 8 vCPUs (AMD EPYC).", "one phase's r²SCAN+rVV10 relaxations in our DFT code as a clamped film, with starts and steps from PET-MAD (96 atoms): 197 s on 8 vCPUs (Intel Xeon).", "r²SCAN+rVV10 relaxations and responses to fields and strains, for 1 phase, in our DFT code (96 atoms): 99 s on one H100.", "the phases relaxed again in r²SCAN, in our DFT code, with steps from PET-MAD (96 atoms): 74 s on 8 vCPUs (AMD EPYC).", "r²SCAN relaxations and responses to fields and strains, for 1 phase, in our DFT code (96 atoms): 66 s on one H100.", "the phases relaxed again in PBEsol, in our DFT code, with steps from PET-MAD (96 atoms): 49 s on 8 vCPUs (AMD EPYC).", "PBEsol relaxations and responses to fields and strains, for 1 phase, in our DFT code (96 atoms): 62 s on one H100.", "the phases relaxed again in LDA, in our DFT code, with steps from PET-MAD (96 atoms): 65 s on 8 vCPUs (Intel Xeon).", "LDA relaxations and responses to fields and strains, for 1 phase, in our DFT code (96 atoms): 56 s on one H100.", "HSE06 single points in our DFT code, with a search for lower electronic states (96 atoms): 12 s on one H100."]}